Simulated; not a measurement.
{"formula": "Ca2TiPt7P3", "space_group": "I-4m2", "property": "orbital make-up of the electronic states", "method": {"name": "r²SCAN, with Löwdin's projections of the states", "program": "our DFT code", "known_error": "In our tests on 61 crystals, our DFT code and VASP agreed within 0.05 eV on a centre and 1 point on a share nine times in ten, but another choice of orbitals often changes a share by 10 to 60% of itself, and typically moves a centre by 0.1 eV, or by 0.3 for an early metal's d and 0.7 for a metal's p."}, "notes": ["Our DFT code projects the states on free atoms' orbitals, made orthogonal by Löwdin's method, and our own script averages over energy, so counts and shares are approximate.", "A shell's centre is the mean energy of the middle 80% of its filled states, over all its element's atoms, and its marks are the means around their 10% and 90% points. Its count includes its share of the bonds, so a formally empty shell has one too.", "Energies are from the Fermi level, and states are counted down to −12 eV, or −17 for Ti 3d and P 3p. A shell may have gaps between its marks, so its centre is a mean and needn't be a level. Weight in a distant band can pull a mark far out, and the centre too.", "Densities of states are of both spins, and are converged to about 5%, except beside narrow peaks and in dips. Those at the Fermi level are averaged over about 0.1 eV, so beside a steep edge they take in its tail.", "The rest of the states lies in shells that aren't named, such as most elements' outer s, or in no orbital, as between the atoms. Most metals' empty p shells aren't projected on, so their neighbours' counts and shares take in part of that weight.", "The empty d shell of Ca is projected on for the shares, and not for the counts.", "The d shell of Ca is wide enough to take in part of the neighbours' states, so its weight at the Fermi level can be too high.", "These states are calculated without spin–orbit coupling, which would split Pt 5d."], "structure": {"cell": {"a": 4.02, "c": 27.064}, "sites": [["Ca", "4e", 0, 0, 0.1667], ["Ti", "2a", 0, 0, 0], ["Pt", "2b", 0, 0, 0.5], ["Pt", "4e", 0, 0, 0.293], ["Pt", "4f", 0, 0.5, 0.0706], ["Pt", "4f", 0, 0.5, 0.5717], ["P", "2c", 0, 0.5, 0.25], ["P", "4e", 0, 0, 0.3776]], "relaxed_in": "r²SCAN", "starting_structure": "a calculated one, made by putting other elements into a structure from the Materials Project or the Crystallography Open Database and relaxing it with the learned potential PET-OMat"}, "values": {"filled_shells": {"Ti 3d": {"electrons_per_atom": 2.7, "centre_eV": -3.41, "lower_mark_eV": -6.3, "upper_mark_eV": -0.8}, "Pt 5d": {"electrons_per_atom": 8.9, "centre_eV": -4.2, "lower_mark_eV": -6.6, "upper_mark_eV": -2.0}, "P 3p": {"electrons_per_atom": 3.9, "centre_eV": -5.0, "lower_mark_eV": -7.6, "upper_mark_eV": -1.0}}, "states_at_the_fermi_level_per_eV_per_atom": 0.41, "mean_states_per_eV_per_atom_in_ranges_from_the_fermi_level": {"−1.5 to 0 eV": 0.35, "−0.3 to 0 eV": 0.33, "0 to 0.3 eV": 0.51, "0 to 1.5 eV": 0.69}, "shares_at_the_fermi_level_percent": {"Pt 5d": 44, "Ti 3d": 19, "P 3p": 18, "Ca 3d": 7, "the rest": 11}, "states_at_the_fermi_level_per_eV_per_atom_of_its_element": {"Ca 3d": 0.19, "Ti 3d": 1.03, "Pt 5d": 0.34, "P 3p": 0.33}}, "ground_state": {"method": "r²SCAN", "program": "our DFT code", "energy_above_hull_meV_per_atom": 0, "magnetic_order": "none"}, "notes_on_the_results": {"notes": ["Within 1.5 eV of the Fermi level the density of states, per eV and atom and averaged over about 0.1 eV, is highest (0.90) at +0.85 eV. It stays above half of that from +0.03 to +1.48 eV. Within 1.5 eV of the Fermi level it is lowest (0.26) at −0.45 eV."]}, "run_times": {"this_property": ["Our DFT code, r²SCAN single point with density of states, 2 runs (13 atoms, 9×9×9 k-mesh, 17×17×17 k-mesh for the density of states): 94 s to 1.7 min each on 16 vCPUs (AMD EPYC).", "Of these, the runs added for the analysis of the shells (methods run: r²SCAN) used 27 vCPU-minutes.", "Of these, the runs added for the analysis of the Fermi level (methods run: r²SCAN) used 25 vCPU-minutes.", "A calculation may also rest on runs that weren't added for it."]}}